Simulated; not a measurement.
{"conductor": "Ir (fcc)", "boundary": "Σ5 (310)[001] symmetric tilt boundary", "disorientation_deg": 36.9, "guest": "Cl", "series": ["The resistance that guests add to the Σ5 (310)[001] symmetric tilt boundary of Ir (fcc)", "The resistance that Cl adds to conductors' grain boundaries"], "method": "Landauer transmission at zero bias between two semi-infinite perfect crystals, from plane-wave PAW DFT in our DFT code, in r²SCAN, PBEsol, LAK (the meta-GGA of Lebeda, Aschebrock and Kümmel) and PBEsol+SOC (with spin–orbit coupling), all on one structure. The junction's potential comes from a slab of 82 atoms, with about 15 Å or more of each crystal, k-points that span 38 Å or more, a Gaussian smearing of 0.1 eV and no search for lower electronic states. Each crystal's potential comes from a bulk run of its own. The plane waves fade out smoothly around 570 eV in r²SCAN, 390 eV in PBEsol, 570 eV in LAK and 390 eV in PBEsol+SOC. The conductance per area, G, is averaged over the electrons' energies at 300 K, with the atoms at rest, and is summed over 867 inequivalent k-points in r²SCAN, which the program refined. With G₁ and G₂ the perfect crystals' ballistic conductances, the specific resistance is 1/G − (1/G₁ + 1/G₂)/2, a formula that takes the arriving electrons' directions to be randomised. 1 fΩ m² is 10⁻¹⁵ Ω m². Those sizes and methods are of the cell with 4.28 guests per nm². The clean boundary has the same cutoffs, in its own repeat.", "structure_found_by": "The clean boundary is flat, ordered and at 0 K. 1,660 trials on interatomic potentials, ranked by the learned potential PET-MAD, proposed its forms. r²SCAN relaxed the best in a periodic bicrystal, whose boundaries are about 14 Å apart, and this is the lowest that ended soundly, or the simplest that ties with it. It was then set between two perfect crystals at r²SCAN's lattice, which were held at the offset of that bicrystal's grains, and r²SCAN relaxed the 20 Å between them again, in a slab with about 7 Å or more of each. At 1.07 guests per nm², a learned potential proposed the guest's sites, r²SCAN relaxed 7 of them, and the lowest sound one was taken. Each denser cell starts from that site in a smaller repeat, with no new search, so it needn't be the lowest form at its coverage, and whether it would form wasn't calculated. Every cell was relaxed as a bicrystal with guests at one of its two boundaries, whose grains could part and slide, and then between perfect crystals as the clean one was. The guests are an ordered array, and not a random one. The dilute guest had no moment over 0.1 μB, so no cell has spin.", "tests": "On 15 ordered grain boundaries in 11 conductors, 25 Å of each crystal in the slab changed the resistance by at most 0.5%. Relaxing a region about 10 Å thicker around each of those boundaries changed its resistance by at most 2%. As a second code, SIESTA with TBtrans repeated 200 of our smaller ordered boundaries in PBEsol, on the same structures and by the same formula. Of those, 95 had a guest, and 183 were drawn at random. It gave no result on 2 more. Our DFT code's whole resistance differed from SIESTA's by a median 1.3%, and by at most 20%. In seven null tests, in which the guest was the host's own atom in a shaken supercell, the resistance came within 1.5% of the clean boundary's, and our margin for a real change is twice that. Without the refined run, what the guests add in the main method moved by a median 0.2% of the clean boundary's resistance, and by at most 3%, in 51 cells of 19 cases. A null test at copper's coherent twin was then 3.6% off, so without that run the margin is 7% at a boundary that reflects under a tenth.", "lab_check": "We found no usable measurement of what a known amount of an impurity adds to a boundary's resistance. On elemental metals' clean boundaries this method missed its lab check, as in earlier studies, since real polycrystals resisted up to several times as much.", "the_dilute_site": {"about": "In r²SCAN, PBEsol and RPBE, on r²SCAN's structures, scaled to each method's lattice, at a fixed length and at 0 K. A negative energy favours the boundary over the guest's lowest site in the bulk. In 20 tests, twice the area moved such an energy by about 0.04 eV on average (3 to 6% of the mean size), and by 0.2 eV at most. The lab check above isn't of these energies.", "sort": "in place of Ir", "distance_from_the_boundary's_plane_A": 0.53, "segregation_energy_eV": {"r²SCAN": -2.32, "PBEsol": -2.13, "RPBE": -2.13}}, "by_coverage": [{"guests_per_nm2": 1.07, "guests'_spacing_along_their_rows_and_between_those_A": [9.8, 9.5], "doubts": ["Some of these results are doubtful; see the notes after them."], "results": {"r²SCAN": {"specific_resistance_fOhm_m2": 0.792, "conductance_per_fOhm_m2": 0.7804, "perfect_crystal's_ballistic_conductance_per_fOhm_m2": 2.04, "percent_of_channels_reflected": 61.8, "program's_estimate_of_the_k_sum's_error_in_the_conductance_percent": 0.8}, "PBEsol": {"specific_resistance_fOhm_m2": 0.779, "conductance_per_fOhm_m2": 0.7902, "perfect_crystal's_ballistic_conductance_per_fOhm_m2": 2.06, "percent_of_channels_reflected": 61.6, "program's_estimate_of_the_k_sum's_error_in_the_conductance_percent": 0.9}, "LAK": {"specific_resistance_fOhm_m2": 0.829, "conductance_per_fOhm_m2": 0.7544, "perfect_crystal's_ballistic_conductance_per_fOhm_m2": 2.01, "percent_of_channels_reflected": 62.5, "program's_estimate_of_the_k_sum's_error_in_the_conductance_percent": 0.8}, "PBEsol+SOC": {"specific_resistance_fOhm_m2": 0.807, "conductance_per_fOhm_m2": 0.7578, "perfect_crystal's_ballistic_conductance_per_fOhm_m2": 1.95, "percent_of_channels_reflected": 61.2, "program's_estimate_of_the_k_sum's_error_in_the_conductance_percent": 0.8}}, "clean_boundary's_specific_resistance_fOhm_m2": {"r²SCAN": 0.789, "PBEsol": 0.784, "LAK": 0.82, "PBEsol+SOC": 0.826}, "added_resistance_fOhm_m2": {"r²SCAN": 0.003, "PBEsol": -0.005, "LAK": 0.009, "PBEsol+SOC": -0.018}, "added_as_percent_of_the_clean": {"r²SCAN": 0, "PBEsol": -1, "LAK": 1, "PBEsol+SOC": -2}, "agreement": "The change is within our margin of 3% in every method.", "in_r²SCAN": {"guest's_neighbours_within_1.25_times_its_shortest_bonds_A": {"Ir": [2.4, 2.4, 2.71, 2.71, 2.96]}, "widening_over_the_clean_boundary_A": 0.04, "grains'_slide_from_the_start_A": 0.15, "largest_change_in_a_distance_under_3.5_A_from_the_start_A": 0.1, "guest's_Bader_charge_e": -0.35}, "notes_on_the_results": {"doubts": ["In r²SCAN and PBEsol and LAK and PBEsol+SOC this cell or the clean one lacks the second, refined self-consistent run, so their difference is less sure.", "In the transmission's longer slab r²SCAN leaves a force of 0.11 eV/Å on a relaxed atom."]}}, {"guests_per_nm2": 4.28, "guests'_spacing_along_their_rows_and_between_those_A": [3.8, 6.1], "doubts": ["Some of these results are doubtful; see the notes after them."], "results": {"r²SCAN": {"specific_resistance_fOhm_m2": 0.937, "conductance_per_fOhm_m2": 0.7013, "perfect_crystal's_ballistic_conductance_per_fOhm_m2": 2.04, "percent_of_channels_reflected": 65.7, "program's_estimate_of_the_k_sum's_error_in_the_conductance_percent": 0.8}, "PBEsol": {"specific_resistance_fOhm_m2": 0.911, "conductance_per_fOhm_m2": 0.7156, "perfect_crystal's_ballistic_conductance_per_fOhm_m2": 2.06, "percent_of_channels_reflected": 65.2, "program's_estimate_of_the_k_sum's_error_in_the_conductance_percent": 0.8}, "LAK": {"specific_resistance_fOhm_m2": 0.972, "conductance_per_fOhm_m2": 0.6809, "perfect_crystal's_ballistic_conductance_per_fOhm_m2": 2.02, "percent_of_channels_reflected": 66.2, "program's_estimate_of_the_k_sum's_error_in_the_conductance_percent": 0.8}, "PBEsol+SOC": {"specific_resistance_fOhm_m2": 0.901, "conductance_per_fOhm_m2": 0.707, "perfect_crystal's_ballistic_conductance_per_fOhm_m2": 1.95, "percent_of_channels_reflected": 63.7, "program's_estimate_of_the_k_sum's_error_in_the_conductance_percent": 0.9}}, "clean_boundary's_specific_resistance_fOhm_m2": {"r²SCAN": 0.789, "PBEsol": 0.784, "LAK": 0.82, "PBEsol+SOC": 0.826}, "added_resistance_fOhm_m2": {"r²SCAN": 0.148, "PBEsol": 0.127, "LAK": 0.153, "PBEsol+SOC": 0.075}, "added_as_percent_of_the_clean": {"r²SCAN": 19, "PBEsol": 16, "LAK": 19, "PBEsol+SOC": 9}, "agreement": "All 4 methods with a value have it raise the resistance, by 9% to 19%.", "in_r²SCAN": {"guest's_neighbours_within_1.25_times_its_shortest_bonds_A": {"Ir": [2.52, 2.52, 2.52, 2.52, 3.09, 3.1]}, "widening_over_the_clean_boundary_A": 0.2, "grains'_slide_from_the_start_A": 0.61, "largest_change_in_a_distance_under_3.5_A_from_the_start_A": 0.44, "guest's_Bader_charge_e": -0.35}, "notes_on_the_results": {"doubts": ["From its start at the searched site the grains slid by 0.6 Å, and neighbours' distances changed by up to 0.4 Å. So the boundary has changed its form, and the added resistance includes that.", "The methods differ by more than twofold on what the guest adds, so its size is unsettled.", "In r²SCAN and PBEsol and LAK and PBEsol+SOC this cell or the clean one lacks the second, refined self-consistent run, so their difference is less sure.", "In the transmission's longer slab r²SCAN leaves a force of 0.11 eV/Å on a relaxed atom."]}}], "the_boundary": {"about": "In r²SCAN, for the clean boundary in the periodic bicrystal. A bond joins atoms within 3.28 Å. An atom is disturbed if its neighbours lie, as a root mean square, over a tenth of the shortest bond from their places in either grain.", "lattice_constants_A": [3.845, 3.845, 3.845], "energy_J_m2": 1.66, "excess_volume_A3_per_A2": 0.41, "repeat's_area_A2": 23.4, "the_boundary's_plane_is": "a glide plane", "disturbed_atoms_per_nm2": 34.2, "net_bonds_missing_per_nm2": 25.7, "shortest_distances_A": {"bicrystal": {"Ir–Ir": 2.5}, "bulk": {"Ir–Ir": 2.72}}}, "structure_at_4.28_guests_per_nm2": {"guest's_place_among_the_atoms_between_counted_from_0": 14, "repeat_in_the_plane_A": [[3.845, 0.0, 0.0], [0.0, 6.0794, 0.0]], "lower_crystal": {"fills_the_heights_below_A": 3.849, "vectors_A": [[-3.845, 0.0, 0.0], [0.0, -6.0794, 0.0], [1.9225, -1.8238, 0.6079]], "atoms_A": [["Ir", 2.883, 2.418, 6.585]]}, "atoms_between_A": [["Ir", 2.883, 3.63, 4.16], ["Ir", 0.961, 1.813, 4.751], ["Ir", 2.883, 6.062, 5.378], ["Ir", 0.961, 4.24, 5.974], ["Ir", 2.883, 2.407, 6.588], ["Ir", 0.961, 0.603, 7.2], ["Ir", 2.883, 4.848, 7.783], ["Ir", 0.961, 3.027, 8.414], ["Ir", 2.883, 1.22, 9.042], ["Ir", 0.961, 5.467, 9.593], ["Ir", 2.883, 3.647, 10.195], ["Ir", 0.961, 1.751, 10.869], ["Ir", 2.883, -0.003, 11.437], ["Ir", 0.961, 4.216, 11.932], ["Cl", 2.887, 3.278, 13.267], ["Ir", 0.961, 0.536, 13.267], ["Ir", 0.961, 4.213, 14.604], ["Ir", 2.883, -0.002, 15.095], ["Ir", 0.961, 1.753, 15.668], ["Ir", 2.883, 3.649, 16.341], ["Ir", 0.961, 5.467, 16.939], ["Ir", 2.884, 1.219, 17.491], ["Ir", 0.961, 3.026, 18.121], ["Ir", 2.884, 4.848, 18.753], ["Ir", 0.961, 0.604, 19.331], ["Ir", 2.884, 2.408, 19.949], ["Ir", 0.961, 4.24, 20.56], ["Ir", 2.884, 6.059, 21.154], ["Ir", 0.961, 1.81, 21.781], ["Ir", 2.884, 3.631, 22.379], ["Ir", 0.961, 5.457, 22.991], ["Ir", 2.884, 1.201, 23.589]], "upper_crystal": {"fills_the_heights_above_A": 23.901, "vectors_A": [[3.845, 0.0, 0.0], [0.0, 6.0794, 0.0], [-1.9225, 1.8238, 0.6079]], "atoms_A": [["Ir", 2.884, 6.067, 21.166]]}}, "run_times": ["r²SCAN relaxation between two leads, in our DFT code (56 atoms): 14 s on one H200.", "r²SCAN relaxation of a bicrystal and its third vector, in our DFT code, 2 runs (176 atoms): 140 to 1,999 s each on 32 vCPUs (AMD EPYC 9755, Intel Xeon).", "r²SCAN relaxation between two leads, in our DFT code, 2 runs (56 to 224 atoms): 144 to 1,243 s each on 32 vCPUs (AMD EPYC, Intel Xeon).", "r²SCAN transmission in our DFT code, 2 runs (82 to 328 atoms): 91 to 644 s each on one H100.", "PBEsol transmission in our DFT code, 2 runs (82 to 328 atoms): 71 to 479 s each on one H100.", "LAK transmission in our DFT code, 2 runs (82 to 328 atoms): 102 to 745 s each on one H100.", "transmission in our DFT code, with no result as it ran out of memory: 170 s on one H100.", "PBEsol+SOC transmission in our DFT code, in which at least one calculation stopped for want of memory: 774 s on 32 vCPUs (AMD EPYC).", "PBEsol+SOC transmission in our DFT code, 3 runs (82 to 328 atoms): 136 to 6,702 s each on one H100.", "r²SCAN transmission in our DFT code (82 atoms): 663 s on 32 vCPUs (AMD EPYC 9755).", "PBEsol transmission in our DFT code (82 atoms): 516 s on 32 vCPUs (AMD EPYC 9755).", "LAK transmission in our DFT code (82 atoms): 2,037 s on 32 vCPUs (Intel Xeon).", "r²SCAN relaxation of a bicrystal and its third vector, in our DFT code, 2 runs (44 atoms): 36 to 108 s each on 16 vCPUs (AMD EPYC, Intel Xeon)."]}